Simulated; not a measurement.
{"formula": "MnF4", "space_group": "I4_1/a", "property": "lattice thermal conductivity", "of": {"temperature_K": 600}, "method": {"name": "the phonons' Boltzmann equation with three-phonon, four-phonon and isotope scattering but none by spins, and wave-like tunnelling between branches, on forces from r²SCAN+U", "program": "The DFT code, phono3py 4.13 and FourPhonon 1.3, with our own scripts for the force constants", "known_error": "In our test of r²SCAN near 300 K on 7 crystals with such strongly damped phonons, it was typically a factor of 1.4 from the measured value, and mostly too low. None of those was a metal or a magnet, or held hydrogen."}, "notes": ["The conductivity is a mean over directions, for the perfect lattice as it is at 0 K, whether or not that survives to this temperature.", "The force constants were fitted to the forces in 36 randomly displaced supercells, with Born charges found by perturbation theory with PBEsol+U, on the crystal as relaxed in that, with a U of 3.9 eV on Mn.", "The forces are those of the antiferromagnetic state that was calculated, at 0 K. Heat that the spins carry is left out, and so is their scattering of phonons. That scattering would lower the lattice's part, above all where the spins are disordered. In our test at 300 K, MnF₂, MnO and MnTe, and NiO and Fe₂O₃ with a U, came out at 0.7 to 1.4 times their measured conductivities, but Cr₂O₃ at 3.4 times.", "The strongest bonds set the cubic forces' share, which says little of a loosely held atom.", "The carriers' medians are weighted by the heat that each mode carries, and that of the free path needn't be the product of the other two. These medians follow whichever modes still carry the heat, so more scattering can raise them.", "The carriers' speed along a direction is only its part that way, and the figures that name no direction are of the mean.", "Branches are counted from the lowest at each wavevector.", "The phonons' mesh has 126 wavevectors, and a listed mode's share of the heat is that of all its equivalent wavevectors together. The modes nearest Γ also stand for the longer waves that the mesh misses, so their shares, and those of the lowest frequencies, depend on the mesh. The four-phonon rates are sampled at random, so the lifetime and share of a mode that is scattered mostly that way can be far off.", "Tunnelling between branches is in the conductivity, and is left out of the shares of the heat and of the medians.", "An element's sites are numbered in the order in which the structure lists them.", "The heat capacity and the diffusivity too are the vibrations' alone.", "Wavevectors q are in the reciprocal axes of the conventional cell.", "The remaining notes are on the crystal's structure and ground state.", "In our tests on five chlorides and bromides, the gap in r²SCAN with a U was up to 1.5 eV too narrow. We have tested no fluoride, whose gap may be several eV too narrow.", "r²SCAN+U can choose the wrong magnetic order, or give one to a crystal that really has none."], "caution": "Some of these results are doubtful; see the notes after them.", "structure": {"origin_choice": 2, "cell": {"a": 12.611, "c": 6.061}, "sites": [["Mn", "16f", 0.1203, 0.12, 0.2634], ["F", "16f", 0.0254, 0.3822, 0.2194], ["F", "16f", 0.0296, 0.3612, 0.7993], ["F", "16f", 0.1128, 0.0206, 0.4535], ["F", "16f", 0.1308, 0.017, 0.0264]], "relaxed_in": "r²SCAN+U (U = 1.7 eV on Mn)", "starting_structure": "a calculated one from the Materials Project"}, "values": {"conductivity_W_per_m_K": 1.4, "conductivity_by_axis_W_per_m_K": {"a": 1.9, "b": 1.9, "c": 0.63}, "isotopically_pure_conductivity_W_per_m_K": 1.4, "conductivity_in_100_nm_grains_W_per_m_K": 1.3, "conductivity_by_axis_within_one_100_nm_grain_W_per_m_K": {"a": 1.7, "b": 1.7, "c": 0.58}, "frequency_below_which_heat_is_carried_in_100_nm_grains_cm-1": {"50%": 49, "90%": 204}, "percent_of_heat_by_the_lowest_three_branches_in_100_nm_grains": 69, "lattice_thermal_diffusivity_mm2_per_s": 0.45, "isochoric_heat_capacity_MJ_per_m3_K": 3.19, "heat_carriers": {"median_free_path_nm": 10, "median_speed_km_per_s": 2.2, "median_lifetime_ps": 4.5, "percent_of_heat_capacity_that_carries_half_the_heat": 0.5}, "heat_carriers_along_the_best_direction": {"median_speed_km_per_s": 2.0, "median_lifetime_ps": 4.5, "percent_of_heat_capacity_that_carries_half_the_heat": 0.27}, "heat_carriers_along_the_worst_direction": {"median_speed_km_per_s": 1.7, "median_lifetime_ps": 4.8, "percent_of_heat_capacity_that_carries_half_the_heat": 0.13}, "frequency_below_which_heat_is_carried_cm-1": {"50%": 49, "90%": 162}, "percent_of_heat_by_frequency_cm-1": {"0 to 50": 57, "50 to 100": 28, "100 to 150": 4, "150 to 200": 2, "200 to 250": 1, "250 to 300": 2, "300 to 350": 1, "350 to 400": 2, "over 400": 3}, "percent_of_heat_by_branch": {"1": 24, "2": 20, "3": 30, "4": 3, "5": 2, "6": 2, "7 to 120": 20}, "modes_that_carry_the_most_heat": [{"branch": 3, "at": "q = (1/3, 0, 0)", "equivalent_wavevectors": 4, "frequency_cm-1": 49, "speed_km_per_s": 4.9, "lifetime_ps": 7.3, "percent_of_heat": 11.4}, {"branch": 3, "at": "q = (1/3, 0, 1/7)", "equivalent_wavevectors": 8, "frequency_cm-1": 53, "speed_km_per_s": 4.3, "lifetime_ps": 4.6, "percent_of_heat": 8.7}, {"branch": 2, "at": "q = (1/3, 0, 0)", "equivalent_wavevectors": 4, "frequency_cm-1": 21, "speed_km_per_s": 2.4, "lifetime_ps": 13, "percent_of_heat": 4.8}, {"branch": 1, "at": "q = (1/3, 0, 1/7)", "equivalent_wavevectors": 8, "frequency_cm-1": 22, "speed_km_per_s": 2.0, "lifetime_ps": 10, "percent_of_heat": 4.5}, {"branch": 1, "at": "q = (1/3, 0, 0)", "equivalent_wavevectors": 4, "frequency_cm-1": 21, "speed_km_per_s": 2.5, "lifetime_ps": 9.2, "percent_of_heat": 3.7}, {"branch": 1, "at": "q = (1/3, 1/3, 1/7)", "equivalent_wavevectors": 8, "frequency_cm-1": 29, "speed_km_per_s": 2.2, "lifetime_ps": 6.8, "percent_of_heat": 3.1}, {"branch": 2, "at": "q = (1/3, 0, 1/7)", "equivalent_wavevectors": 8, "frequency_cm-1": 27, "speed_km_per_s": 2.2, "lifetime_ps": 4.8, "percent_of_heat": 2.6}, {"branch": 3, "at": "q = (0, 0, 1/7)", "equivalent_wavevectors": 2, "frequency_cm-1": 17, "speed_km_per_s": 2.1, "lifetime_ps": 18, "percent_of_heat": 2.1}], "heat_capacity_weighted_anharmonic_linewidth_percent_of_frequency": 5.2, "cubic_forces_at_classical_thermal_displacements_percent_of_harmonic": 24, "four_phonon_percent_of_heat_carrying_phonons_scattering": 28, "tunnelling_percent_of_conductivity": 42}, "ground_state": {"method": "r²SCAN+U", "program": "dft", "energy_above_hull_meV_per_atom": 0, "magnetic_order": "antiferromagnetic", "kind_of_order_is_decided_in_this_method": false}, "notes_on_the_results": {"notes": ["The conductivity would be 25% higher without four-phonon scattering, and unchanged in the relaxation-time approximation.", "Our own correction for the longest sound waves, which phono3py's mesh samples poorly, gives 11% of the conductivity.", "The grains' walls are taken to scatter every phonon. The conductivity in grains includes 0.60 W/(m K) of tunnelling, which was calculated again with the walls' scattering added to the modes' widths. The values by axis within one grain include tunnelling.", "Tunnelling isn't calculated again for the mean values without four-phonon scattering and with one isotope of each element, but is held at 0.61 W/(m K).", "By the fitted force constants, the lowest optical mode at Γ is 63 cm⁻¹, moving the atoms mostly perpendicular to c, with 99% of its kinetic energy on F (34% on F1 and 32% on F4); and the lowest mode of the waves that double the cell, at q = (1/2, 0, 1/2), is 38 cm⁻¹, with 60% of its kinetic energy on F (17% on F2 and 16% on F3) and 40% on Mn. Under 40 cm⁻¹ the fit can be off by tens of cm⁻¹, and can hide a weak instability. A mode can be low because its atoms are heavy, so these shares needn't show which atom is held most loosely.", "At 600 K its phonons are strongly damped. Heat then also shifts their frequencies, which is left out, and can change the value by a third or more.", "A separate calculation of its harmonic spectrum, by frozen waves, found no imaginary mode at its own wavevectors.", "The remaining notes are on the crystal's structure and ground state.", "The magnetic order is undecided, since the lowest states are too close to rank with confidence.", "The gap depends on the order: in r²SCAN+U and on the same k-points, another state, with a net moment of 3.0 μB per formula unit, has a gap that is 0.26 eV narrower."]}, "run_times": {"this_property": ["Drawing of randomly displaced supercells: 4 s on 4 vCPUs (AMD EPYC).", "r²SCAN+U single point, 40 runs (spin-polarised): from 17 s (120 atoms, 2 k-points) to 89 s (200 atoms, 4 k-points) on 16 vCPUs, summing to 30 min.", "PBEsol+U single point (40 atoms, 24 k-points, spin-polarised): 55 s on 4 vCPUs (AMD EPYC).", "PBEsol+U single point (40 atoms, 81 k-points, spin-polarised): 31 s on 16 vCPUs (AMD EPYC).", "PBEsol+U relaxation, 2 runs (40 atoms, 24 k-points, spin-polarised): 20 s (2 steps) and 36 s (8 steps) on 16 vCPUs (AMD EPYC).", "PBEsol+U single point with band energies, 2 runs (40 atoms, 81 k-points, spin-polarised): 47 s (bands at 16 k-points) and 64 s (bands at 38 k-points) on 16 vCPUs (AMD EPYC).", "PBEsol+U DFPT permittivity and Born charges with their ground state (40 atoms, 32 k-points, further k-points of its own for the field's response, spin-polarised): 74 s on 16 vCPUs (AMD EPYC).", "phono3py and FourPhonon, phonon Boltzmann transport with three-phonon scattering and randomly sampled four-phonon processes, after a fit of force constants to given forces (40 atoms, 126 three-phonon q-points): 9.9 min on 16 vCPUs (AMD EPYC).", "Together these used 12 vCPU-hours."]}}